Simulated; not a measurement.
{"formula": "La2CoRu3Ga4", "space_group": "P-4m2", "property": "magnetic ground state among collinear orders", "method": {"name": "r²SCAN", "program": "dft", "known_error": "On metals of V to Ni other than oxides and halides in our tests, it told rightly whether a magnet has a net moment or is an antiferromagnet in 82 of 96, made strong magnets' net moments 14% too large on average, and gave moments to 13 of 22 that have no magnetic order. Its competing phases and elements may have used any of our builds. Put on one zero, their energies agreed within 0.13 meV per atom in nine of ten, but about one magnetic run in fifty ended in another state."}, "notes": ["The moments are spins alone, and a site's is that within a sphere whose radius is about 0.4 of its atom's shortest bond.", "A label such as Ru3 counts that element's sites, in the structure's order.", "r²SCAN puts the magnetic metals Cr, Fe and Co too low in energy beside many of their compounds, so one that has been made can seem unstable, most of all where that element is among its competing phases.", "Plain r²SCAN's moments in the antiferromagnetic metals that we tested were about right where the measured ones are large, but 1 to 2 μB too high where those are about 2 μB or less. Plain r²SCAN also gives moments, small or large, to many metals that have no magnetic order."], "caution": "Some of these results are doubtful; see the notes after them.", "values": {"magnetic_order": "antiferromagnetic", "kind_of_order_is_decided_in_this_method": true, "net_moment_μB_per_formula_unit": 0.0, "site_moments_μB": {"Co": [1.14, -1.14], "Ru3": [0.04, -0.04]}, "list_of_orders": [{"order": "the ground state's order (spins opposed in half of the Co–Co pairs at 4.39 Å and none at 9.58 Å)", "energy_meV_per_magnetic_atom": -20}, {"order": "spins opposed in half of the Co–Co pairs at 4.39 Å and all at 9.58 Å", "energy_meV_per_magnetic_atom": -19.1}, {"order": "parallel spins on Co (0.7 μB on Co)", "energy_meV_per_magnetic_atom": 0}, {"order": "spins opposed in all of the Co–Co pairs at 4.39 Å and none at 9.58 Å (0.6 μB on Co)", "energy_meV_per_magnetic_atom": 2.8}]}, "structure": {"cell": {"a": 4.408, "c": 9.538}, "sites": [["La", "2g", 0, 0.5, 0.257], ["Co", "1a", 0, 0, 0], ["Ru", "1b", 0.5, 0.5, 0], ["Ru", "1c", 0.5, 0.5, 0.5], ["Ru", "1d", 0, 0, 0.5], ["Ga", "2g", 0, 0.5, 0.6164], ["Ga", "2g", 0, 0.5, 0.8909]], "relaxed_in": "r²SCAN", "starting_structure": "a calculated one, made by putting other elements into a structure from the Materials Project or the Crystallography Open Database and relaxing it with the learned potential PET-OMat"}, "ground_state": {"method": "r²SCAN", "program": "dft", "energy_above_hull_meV_per_atom": 70}, "notes_on_the_results": {"notes": ["By their coarse meshes of k-points, the list's energies can be several meV off.", "Spins are opposed in half of the Co–Co pairs at 4.41 Å and in all at 6.23 Å. The spins form alternating (100) layers, 4.4 Å apart.", "This is the lowest state found from seven collinear starts. The list's distances and energies, per Co, are from rougher runs with fewer k-points, on the structure relaxed from parallel spins. With the two compared states relaxed and with the full k-points, this state lies 21 meV per Co below the state whose large Co spins are parallel. The list leaves out further states, from +3.3 up."]}}